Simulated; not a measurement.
{"what": "Modifying a surface, as before an etch: OH replaced by Br, on hydroxylated α-Al₂O₃(0001), with 15.3 bridging OH per nm²", "coverage": "7 exchanges in the cell, which is 5.1 per nm², or 1 for each (1×1) cell of the unreconstructed face", "series": "The coverage changes, through 1, 7 and 14 in the cell.", "method": "Plane-wave PAW DFT in our DFT code, with a smooth cutoff centred on 570 eV, a Γ-centred 2×2 mesh, a dipole correction, and Gaussian smearing of 0.02 eV, extrapolated to zero. Slabs and gases were relaxed in r²SCAN+rVV10. RPBE, rev-vdW-DF2 and HSE06 are single points on the r²SCAN+rVV10 structures and lattice, and of those only rev-vdW-DF2 has dispersion. The cell keeps the untreated lattice, so a modified layer can be strained. Energies have no zero-point, thermal or spin–orbit terms, and none is a barrier. Each slab's energy had a search for lower electronic states, spin-polarised ones included (a lighter one in HSE06). Each gas is the lowest of a few shapes, in each functional's own lowest spin, which needn't be the measured ground state.", "starting_surface": "Al₄₉H₂₁O₈₄, over 137.0 Å². The slab was cut from the bulk crystal, with 4 Al–O₃–Al layers, of which the lowest is held. Each outer Al was replaced by three H. Its back is bare and relaxed.", "search": "Basin hopping with short anneals, on the learned potentials PET-MAD-XS and PET-MAD-S (1.6), which have no spin, tried 11,074 structures, with the added atoms on the surface, in its bonds and beneath it. From the lowest, 400 more were tried on another learned potential. The lowest structures at a neighbouring coverage (after a further search) and with other added elements were also tried here, first on a learned potential. The structure shown was missed by this coverage's own search, and made from the lowest with another element in the added one's place. The surface's own atoms could move, but none was added or lost beyond the exchange, which fixes only the net composition. A structure didn't count if a molecule had come off (but for a hydride that hydrogen bonds hold), if two like added atoms had bonded, if one lay among the held atoms, or if it stood over 6 Å above the starting top. DFT calculated 21 of them and relaxed 18, with PET-MAD-S choosing the optimiser's steps. The lowest in this cell needn't be the real surface's form, nor one that it can reach.", "known_errors": "This surface's values haven't been checked against measurements. On elemental metals, r²SCAN+rVV10 overbound 14 measured adatoms by a mean 12% of their bonds (0.41 eV), and RPBE erred by 5%. Against nine measured enthalpies of reactions among main-group gases, the bare electronic energies were off by a mean 2% (0.16 eV) in r²SCAN+rVV10, 8% in RPBE, 5% in rev-vdW-DF2 and 2% in HSE06. Against four of tungsten's fluorides, which also lack spin–orbit coupling, r²SCAN+rVV10 overbound by a mean 7% (0.9 eV). Removal energies haven't been checked against measurements, and aren't etch rates. They can jump by several eV between coverages, with how well the hole heals. Of about 1,600 whose remaining atoms another calculation also reached, a fifth were over 10% lower with the rest in its lowest known form. RPBE's removal energies can be far below the others'. In one test each on Si, TiN and HfO₂, relaxing the slabs in RPBE at its own volume raised them by 1, 5 and 19% (up to 0.65 eV), which closed under a fifth of that difference. A second search, twice as hard and from another seed, ended over 0.05 eV a cell above or below the first in 3 of 78 plain overlayers, and in 33 of 76 rebuilt layers. Those 33 differed by a median 3% of the mean reaction energy (0.04 eV), and four by over 10%. On the same structures and one k-point, VASP differed from our DFT code by a mean 0.7% in both 173 reaction energies (0.01 eV) and 100 removal energies (0.03 eV). Lower structures can still have been missed. A rebuilt layer's shift of levels depends on the structure that its search ended in, which all the methods share. In 76 such layers a second search moved it by a mean 22% (0.24 eV) in r²SCAN+rVV10, and by up to 2 eV, with a change of sign. It moved 78 plain overlayers' shifts by a mean 4%, and seven of those by 0.05 to 0.5 eV.", "lowest_structure_in_r²SCAN+rVV10": "Back bonds broken in the cell, besides those of the atoms that were exchanged: 6. Added atoms that lie beneath a neighbour: 0. Atoms other than H, N, O, S and halogens that lie over 1.2 Å from the starting places that they best match: 2 Al (up to 3.4 Å; 2 lifted by over 1.5 Å, and at most 2.9). New bonds among the surface's own atoms: 2 Al–O. New bonds to the starting surface's terminal groups aren't counted, though those can take part.", "reaction_energies_eV (negative is downhill)": [{"reaction": "OH(surface) + HBr(g) → Br(surface) + H₂O(g)", "mean_from_the_starting_surface": {"r²SCAN+rVV10": 0.44, "RPBE": 0.13, "rev-vdW-DF2": 0.34, "HSE06": 0.32}, "methods_on_its_sign": "they agree", "mean_from_1_to_7_in_the_cell": {"r²SCAN+rVV10": 0.45, "RPBE": 0.11, "rev-vdW-DF2": 0.35, "HSE06": 0.33}}, {"reaction": "OH(surface) + 1/2 Br₂(g) → Br(surface) + 1/2 O₂(g) + 1/2 H₂(g)", "mean_from_the_starting_surface": {"r²SCAN+rVV10": 2.4, "RPBE": 2.02, "rev-vdW-DF2": 2.33, "HSE06": 2.4}, "methods_on_its_sign": "they agree"}], "taking_off_an_atom": {"about": "The energy to take one atom of the surface into the gas, alone or with ligands from within 5 Å. PET-MAD-S ranked up to 12 unlike atoms that have enough within that reach, mostly with only their own and the nearest others, and DFT relaxed what the easiest of those left behind. That had no further search, so each value is an upper bound on its reaction's energy in this cell. A lone atom was taken from a modified site. Bonds and moves are net changes, since a like atom can drop into the hole. Only these products were tried.", "from_this_surface": [{"leaves_as": "AlBr₃(g)", "its_unpaired_electrons_in_r²SCAN+rVV10": 0, "energy_eV": {"r²SCAN+rVV10": 2.62, "RPBE": 0.97, "rev-vdW-DF2": 2.3, "HSE06": 1.75}, "methods_on_the_sign": "they agree", "bonds_cut": {"Al–O": 1}, "its_ligands": "It had 3 of its 3 ligands already.", "atoms_tried": 3, "largest_move_of_the_rest_Å": 0.49}]}, "the_modified_layer": {"about": "All in r²SCAN+rVV10, as means over each group. For the surface's own atoms, two numbers are the values before and after the modification. Bonds are judged by distance. A back bond joins two of the starting surface's atoms, other than H and terminal groups, and counts as broken once it's 25% longer or another atom has gone into it. ICOHP (more negative for a stronger covalent bond, and not a bond energy) and the bond order ICOBI come from our DFT code's own, still provisional projection, and compare only between bonds of the same elements. Bader's charges are left out where their basins are in doubt. Löwdin's depend on the projection, and show only trends.", "added_atoms": [{"atoms": "6 Br, bonded to 1 Al", "height_over_those_Å": 1.04, "Bader_charge_e": -0.79, "Löwdin_charge_e": -0.27, "Br–Al": {"length_Å": 2.321, "range_Å": [2.26, 2.44], "ICOHP_eV": -6.12, "ICOBI": 0.8}}, {"atoms": "1 Br, bonded to 2 Al", "height_over_those_Å": 1.9, "Bader_charge_e": -0.78, "Löwdin_charge_e": -0.23, "Br–Al": {"length_Å": 2.656, "range_Å": [2.5, 2.81], "ICOHP_eV": -3.17, "ICOBI": 0.4}}], "lowest_and_highest_added_atom_over_the_starting_top_Å": [-0.16, 2.17], "mean_distance_to_the_nearest_like_added_atom_Å": {"Br": 3.67}, "the_surface's_atoms": [{"atoms": "3 Al, bonded to 1 Br of the added atoms", "rise_Å": -0.07, "Bader_charge_e": [2.6, 2.57], "change_of_Löwdin_charge_e": -0.08, "back_bonds_an_atom": {"before": 6.0, "kept": 4.7, "lost_in_the_exchange": 1.3}, "kept_back_bonds": {"to": "O", "length_Å": [1.891, 1.865], "ICOHP_eV": [-4.78, -4.94], "ICOBI": [0.396, 0.428]}}, {"atoms": "1 lifted Al, bonded to 2 Br of the added atoms", "rise_Å": 1.85, "Bader_charge_e": [2.6, 2.49], "change_of_Löwdin_charge_e": -0.27, "back_bonds_an_atom": {"before": 6.0, "kept": 0.0, "broken": 3.0, "lost_in_the_exchange": 3.0, "new": {"O": 2.0}}}, {"atoms": "1 lifted Al, bonded to 3 Br of the added atoms", "rise_Å": 2.86, "Bader_charge_e": [2.6, 2.44], "change_of_Löwdin_charge_e": -0.44, "back_bonds_an_atom": {"before": 6.0, "kept": 1.0, "broken": 3.0, "lost_in_the_exchange": 2.0}, "kept_back_bonds": {"to": "O", "length_Å": [1.822, 1.813], "ICOHP_eV": [-5.61, -5.14], "ICOBI": [0.453, 0.513]}}], "broken_back_bonds_in_the_cell": 6}, "levels_eV": {"about": "The edges are the highest filled and lowest empty levels on the mesh, from the vacuum over the top face. The whole slab's are often states of its untreated back, so the upper half's take only levels with a third or more of their weight above about the starting slab's middle, and can jump by 1 eV or more as a level crosses that share. They are a thin slab's, which may be surface states, and aren't the bulk's ionisation energy or electron affinity.", "edges": {"r²SCAN+rVV10": {"before": {"whole_slab": [-5.57, -0.57], "upper_half": [-5.71, -0.57]}, "after": {"whole_slab": [-7.32, -2.9], "upper_half": [-7.32, -2.2]}}, "HSE06": {"before": {"whole_slab": [-6.32, -0.63], "upper_half": [-6.5, -0.63]}, "after": {"whole_slab": [-7.83, -2.88], "upper_half": [-7.83, -2.05]}}}, "rise_of_the_vacuum_level_over_the_held_atoms'_potential": {"r²SCAN+rVV10": 2.79, "RPBE": 2.72, "rev-vdW-DF2": 2.66, "HSE06": 2.84}}, "other_structures": {"others_that_r²SCAN+rVV10_relaxed_to_within_0.01_to_0.2_eV_a_cell": 0, "some_with_other_sites_or_bonds (which needn't be the next lowest)": [{"r²SCAN+rVV10_energy_above_this_one_eV_a_cell": 0.24, "added_atoms": "4 Br bonded to 1 Al; 1 Br bonded to 1 H; 1 Br bonded to 2 Al; 1 Br held by hydrogen bonds alone. Broken bonds of the surface's own: 6. New ones: 5."}]}, "structure": {"about": "Relaxed in r²SCAN+rVV10, in Cartesian Å, and without its 70 deepest atoms.", "cell": [[12.576, 0.0, 0.0], [-6.288, 10.891, 0.0], [0.0, 0.0, 27.0]], "added": ["Br 4.68 4.55 11.64", "Br -0.72 7.26 11.57", "Br 1.85 10.13 11.41", "Br 4.65 0.04 10.96", "Br 8.51 6.06 9.73", "Br 3.18 7.41 9.64", "Br -4.61 10.02 9.32"], "others": ["Al -0.12 9.24 10.59", "Al 4.24 5.35 9.57", "H 7.42 0.26 9.53", "H 0.97 4.57 9.52", "H -1.86 3.38 9.51", "H 6.42 4.73 9.45", "H 5.01 9.55 9.42", "H 2.88 1.37 9.40", "H -1.73 6.49 9.39", "H 6.74 8.25 9.17", "H 5.43 1.85 8.99", "O 0.08 8.88 8.82", "H 9.97 0.34 8.78", "H 8.41 3.68 8.77", "O 5.88 5.09 8.71", "H 0.47 2.06 8.69", "O 0.68 4.78 8.63", "O 7.09 0.40 8.62", "O 9.69 1.26 8.61", "O 6.21 7.65 8.61", "O -0.35 1.55 8.60", "O -1.96 3.67 8.60", "O 7.66 3.10 8.59", "H -0.37 8.05 8.57", "O 3.14 4.51 8.55", "O 5.16 2.67 8.55", "O 2.65 1.68 8.51", "O 4.93 9.83 8.51", "O -1.46 6.50 8.46", "Al 7.05 6.30 7.79", "Al -0.89 4.85 7.76", "Al 6.22 10.88 7.75", "Al 8.16 1.57 7.74", "Al 3.62 3.01 7.72", "Al 10.83 2.15 7.43", "Al 6.30 3.56 7.37", "Al 0.68 9.95 7.36", "H 1.66 7.81 7.30", "Al 1.91 5.11 7.27", "Al 5.25 8.38 7.24", "Al 2.72 0.48 7.09", "Al -2.61 6.84 7.07", "O 8.27 7.24 6.64", "O 7.46 4.84 6.57", "O 1.24 8.29 6.57", "O -0.58 3.29 6.49", "O 8.35 0.10 6.49", "O 6.54 9.47 6.49", "O 1.09 0.93 6.47", "O 5.74 6.69 6.47", "O 9.23 2.55 6.47", "O 2.20 3.50 6.46", "O 0.23 5.67 6.46", "O -2.29 5.17 6.46", "O 11.19 0.51 6.45", "O 4.72 4.03 6.45", "O 6.74 2.04 6.44", "O 2.96 6.28 6.43", "O -3.26 9.81 6.42", "O -0.70 10.40 6.42", "O 3.79 8.78 6.38", "O 3.90 1.65 6.38", "O -1.47 7.89 6.34", "Al 8.97 4.15 5.62", "Al 3.56 10.39 5.62", "Al 4.46 5.66 5.61", "Al -4.52 8.84 5.60", "Al 0.88 2.59 5.60", "Al 5.44 1.05 5.56", "Al -0.01 7.26 5.53"]}, "run_times": ["r²SCAN+rVV10 relaxation of the starting surface in our DFT code, with other functionals' single points (154 atoms): 401 s on 16 vCPUs (AMD EPYC).", "r²SCAN+rVV10 relaxations of a gas in our DFT code, with other functionals' single points, 6 runs (2 to 4 atoms): 29 to 800 s each on 8 vCPUs (AMD EPYC).", "relaxations with the treatment undone, on the learned potential PET-MAD-S (1.6): 312 s on 16 vCPUs (AMD EPYC).", "HSE06 single points in our DFT code, from r²SCAN+rVV10's states, 2 runs (147 to 154 atoms): 37 to 56 s each on one H100.", "basin hopping on the learned potentials PET-MAD-XS and PET-MAD-S (1.6), 4 runs (147 atoms): 3,525 to 8,876 s each on 16 vCPUs (AMD EPYC, Intel Xeon).", "random changes to structures, with no calculation, 2 runs: 11 to 14 s each on 4 vCPUs (AMD EPYC).", "relaxations with a learned potential, and not DFT, 4 runs (147 atoms): 2 to 42 s each on one shared H100.", "r²SCAN+rVV10 relaxations of a coverage's candidates in our DFT code, with other functionals' single points, 2 runs (147 atoms): 654 to 9,252 s each on 16 vCPUs (Intel Xeon).", "r²SCAN+rVV10 relaxations of the surfaces that products leave behind, in our DFT code, with other functionals' single points (143 atoms): 462 s on 16 vCPUs (AMD EPYC)."]}